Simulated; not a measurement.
{"formula": "LaPt3Al2", "space_group": "P6/mmm", "property": "electric field gradients and quadrupole couplings", "method": {"name": "r²SCAN", "program": "dft", "known_error": "These runs use's own PAW data, which differ from the ground state's."}, "notes": ["The gradients are for atoms at rest. Vzz is the tensor's principal value of largest size. A coupling is the size of eQVzz/h, for the isotope's tabulated quadrupole moment Q (Stone, IAEA, INDC(NDS)-0833, 2021).", "Spin–orbit coupling is left out, which can move the gradients at and beside Pt. In our tests it moved some heavy elements' by next to nothing, and Bi's in Bi₂Se₃ by over half.", "We haven't compared a gradient at Pt with measurement, so the known error doesn't cover it."], "caution": "Some of these results are doubtful; see the notes after them.", "values": {"sites": {"La": {"Vzz_1e21_V_per_m2": 2.8, "asymmetry": 0.0, "isotope": "139La", "quadrupole_coupling_size_MHz": 13.9, "highest_NQR_line_MHz": 2.98}, "Pt": {"Vzz_1e21_V_per_m2": 5.91, "asymmetry": 0.69, "Vzz_axis": "along c"}, "Al": {"Vzz_1e21_V_per_m2": -2.57, "asymmetry": 0.0, "isotope": "27Al", "quadrupole_coupling_size_MHz": 9.11, "highest_NQR_line_MHz": 2.73}}}, "structure": {"cell": {"a": 5.642, "c": 3.949}, "sites": [["La", "1a", 0, 0, 0], ["Pt", "3g", 0.5, 0, 0.5], ["Al", "2c", "1/3", "2/3", 0]], "relaxed_in": "r²SCAN", "starting_structure": "a calculated one from the Materials Project"}, "ground_state": {"method": "r²SCAN", "program": "dft", "energy_above_hull_meV_per_atom": 0, "magnetic_order": "none"}, "notes_on_the_results": {"notes": ["By Löwdin's projections in the DFT code, Pt's d orbitals hold 8.99 electrons, and dxy + dx²−y² − (dxz + dyz)/2 − dz² is −0.03, with z along the axis of Vzz. These counts move charge from anions to cations, so they compare only between sites with like neighbours, and to about 0.03 electron. A positive imbalance makes Vzz more positive, but uneven p orbitals, which aren't counted, often outweigh it.", "The gradient at Pt is what is left of large parts that cancel.", "At La and Al, a coarser mesh of k-points may change the gradient by up to a quarter, or by 0.04 × 10²¹ V/m² where it is small."]}, "run_times": {"this_property": ["r²SCAN single point with electric field gradients (6 atoms, 4,725 k-points): 94 s on 4 vCPUs (Intel Xeon).", "r²SCAN single point with electric field gradients on a coarser k-mesh as a check (6 atoms, 1,936 k-points): 10 s on 4 vCPUs (Intel Xeon).", "r²SCAN single point (6 atoms, 1,053 k-points): 14 s on 4 vCPUs (AMD EPYC).", "Together these used 7.9 vCPU-minutes."]}}